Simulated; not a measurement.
{"series": "Loss of PH3 from M(NMe2)4(PH3) as a neutral molecule, in the gas", "what_changes": "the central atom, M", "about": "These values are gathered from the members' own records, and the series may have further members that aren't given here. A pair of members is compared in the methods that have both. The methods disagree on it if two put it in opposite orders, each by more than any stated margin, and it's otherwise too close to tell if one is within that margin. Signs are counted likewise. A percentage is null where the mean size is within the margin. Agreement between methods doesn't show that they're right.", "quantities": [{"quantity": "the reaction's enthalpy at 298 K, in kJ/mol", "methods_and_checks": ["Single points, in Gaussian bases, on PBE0-D3(BJ) structures, with shared vibrational and spin–orbit terms. CCSD(T) is in a triple-zeta basis, with MP2's correction to quadruple zeta. A member may never have been made. The check that follows covers only the members that are marked as within it. On 25 measured binding enthalpies of neutral ligands (mostly CO on transition metals, and amines and ethers on group 13), ωB97M-V is off by a mean of 13 kJ/mol (12%), and misses the marks that were set beforehand."], "members": [{"member": "Ti(NMe2)4(PH3)", "note": "In the lowest form found, PH3 is only loosely held, over 1.3 times the sum of the covalent radii from the centre.", "ωB97M-V": 11.5, "PBE0-D3(BJ)": 12.7, "r²SCAN-D4": 9.4, "ωB97M(2)": 10.4, "CCSD(T)": 11.7}, {"member": "Zr(NMe2)4(PH3)", "ωB97M-V": 16.7, "PBE0-D3(BJ)": 21.4, "r²SCAN-D4": 16.1, "ωB97M(2)": 17.3, "CCSD(T)": 17.4}, {"member": "Hf(NMe2)4(PH3)", "ωB97M-V": 15.6, "PBE0-D3(BJ)": 20.4, "r²SCAN-D4": 17.6, "ωB97M(2)": 17.2, "CCSD(T)": 15.9}], "agreement": {"margin": 4.0, "all methods": {"on_each_member's_sign": {"agree": 3, "disagree": 0}, "on_each_pair's_order": {"agree": 2, "disagree": 0, "too_close_to_tell": 1}}, "PBE0-D3(BJ) against ωB97M-V": {"on_each_member's_sign": {"agree": 3, "disagree": 0}, "on_each_pair's_order": {"agree": 2, "disagree": 0, "too_close_to_tell": 1}, "mean_difference": 3.57, "mean_absolute_difference_as_percent_of_the_mean_size": 24.4, "mean_absolute_difference_in_changes_between_members_as_percent_of_their_mean_size": null}, "r²SCAN-D4 against ωB97M-V": {"on_each_member's_sign": {"agree": 3, "disagree": 0}, "on_each_pair's_order": {"agree": 2, "disagree": 0, "too_close_to_tell": 1}, "mean_difference": -0.233, "mean_absolute_difference_as_percent_of_the_mean_size": 10.7, "mean_absolute_difference_in_changes_between_members_as_percent_of_their_mean_size": null}, "ωB97M(2) against ωB97M-V": {"on_each_member's_sign": {"agree": 3, "disagree": 0}, "on_each_pair's_order": {"agree": 2, "disagree": 0, "too_close_to_tell": 1}, "mean_difference": 0.367, "mean_absolute_difference_as_percent_of_the_mean_size": 7.5, "mean_absolute_difference_in_changes_between_members_as_percent_of_their_mean_size": null}, "CCSD(T) against ωB97M-V": {"on_each_member's_sign": {"agree": 3, "disagree": 0}, "on_each_pair's_order": {"agree": 2, "disagree": 0, "too_close_to_tell": 1}, "mean_difference": 0.4, "mean_absolute_difference_as_percent_of_the_mean_size": 2.7, "mean_absolute_difference_in_changes_between_members_as_percent_of_their_mean_size": null}}}, {"quantity": "the length of the bond that breaks, in Å", "methods_and_checks": ["Relaxed in PBE0-D3(BJ), in the DFT code. On 33 measured gas-phase bond lengths, PBE0-D3(BJ) is off by a mean of 0.009 Å (0.5%), and passes the marks that were set beforehand."], "members": [{"member": "Zr(NMe2)4(PH3)", "PBE0-D3(BJ)": 3.021}, {"member": "Hf(NMe2)4(PH3)", "PBE0-D3(BJ)": 2.984}]}]}